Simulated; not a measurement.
{"material": "amorphous Si₀.₉Ba₀.₁O₁.₉ on GaN", "family": "amorphous insulators on GaN and silicon carbide", "design": {"channel": "GaN", "host": "Si", "guest": "Ba", "share": 0.1, "nitrogen": 0}, "what": "one periodic stack of amorphous Si₀.₉Ba₀.₁O₁.₉ and GaN(0001), with two interfaces", "formula": "Ba4Ga120H18N120O87Si37", "method": "Quenched from the melt with the learned potential PET-MAD, and partly relaxed in r²SCAN with the channel's inner planes held. The barriers use this stack's line-up, HSE06 edges for the channel, and dielectric-dependent PBE0 edges for the vibrating glass. The channel is two mirrored halves, whose backs are capped with hydrogen and face each other across a gap.", "check_against_measurements": {"summary": "Barriers for holes were compared with 18 photoemission values from three groups, mostly of simple oxides on GaN. A change of insulator within one group's values was 0.63 eV off, against 1.03 eV for predicting no change, but among the metal oxides alone it was hardly better than predicting no change. Barriers for electrons failed the same check (1.6 eV off, no better than no change), and oxynitrides, the interface's own dipole and the other properties are unchecked.", "properties": {"barrier for holes": {"bar": "missed, with an error in a change of 0.63 eV, where 0.5 was allowed and predicting no change gives 1.03", "least_change_taken_as_resolved": "0.65 eV"}}, "failed": {"barrier for electrons": "an error in a change of 1.63 eV, against a bar of 0.50 and 1.60 for predicting no change"}}, "known_limit": "Against 12 measured cases on GaN and SiC, ten of this method's conduction edges were within about 0.8 eV, as often high as low. MgO's was about 3 eV too low, and that of an oxide of Al and Ti 1.5 eV too high. So a change in the barrier for electrons between insulators was no better than predicting none.", "caveats": ["By our own rule, a cell is partly crystallised if its cations' strongest Bragg peak is over half a perfect crystal's. Glassy ones have 0.15 to 0.4 of it, and some lie between.", "The hybrid's gaps of these glasses can miss those of real films by about 2 eV either way. Silica's is 9.9 eV against a measured 8.9 (Afanas'ev and Stesmans, 2000), and MgO's barriers on GaN are 2.3 eV for holes and 0.1 for electrons, against a measured 1.2 and 2.8 (Supardan and colleagues, 2019)."], "against_photoemission": "This very pair wasn't compared. In the check's SiO₂ on GaN, the barrier for holes is within 0.1 eV of the median of 2 series of measurements (whose values span 1.2 eV). This design may miss by another amount.", "quench_ps": 13.8, "partly_crystallised": false, "strongest_bragg_peak_of_the_cations": 0.184, "barriers_ev": {"electrons": 3.509, "holes": 1.614}, "r2scan_gap_at_one_k_point_ev": 2.073, "largest_force_left_ev_angstrom": 0.127, "structure_from_learned_potential": {"lattice_angstrom": [[9.567, 5.524, 0.0], [-9.567, 5.524, 0.0], [0.0, 0.0, 47.563]], "sites_fractional": [["Ga", 0.0039, 0.4998, 0.5885], ["Ga", 0.1758, 0.8273, 0.5923], ["Ga", 0.0074, 0.9995, 0.5899], ["Ga", 0.1689, 0.329, 0.5881], ["Ga", 0.33, 0.6619, 0.5882], ["Ga", 0.3416, 0.1654, 0.5932], ["Ga", 0.4964, 0.4996, 0.591], ["Ga", 0.6715, 0.8444, 0.5902], ["Ga", 0.5044, 0.0032, 0.5899], ["Ga", 0.6715, 0.3364, 0.5899], ["Ga", 0.8375, 0.6646, 0.5875], ["Ga", 0.8412, 0.1724, 0.5878], ["N", 0.1674, 0.6651, 0.5749], ["N", 0.3367, 0.999, 0.5776], ["N", 0.1751, 0.1636, 0.577], ["N", 0.3356, 0.4981, 0.5746], ["N", 0.5003, 0.8345, 0.5774], ["N", 0.5023, 0.3353, 0.578], ["N", 0.6673, 0.6712, 0.5787], ["N", 0.8411, 0.0021, 0.5761], ["N", 0.6685, 0.1677, 0.5761], ["N", 0.8353, 0.4981, 0.5742], ["N", 0.0087, 0.8324, 0.5775], ["N", 0.0059, 0.3349, 0.5752], ["Ga", 0.1663, 0.6669, 0.5348], ["Ga", 0.3332, 0.9999, 0.5361], ["Ga", 0.1686, 0.1662, 0.5358], ["Ga", 0.3338, 0.4996, 0.5347], ["Ga", 0.4998, 0.8336, 0.5355], ["Ga", 0.4997, 0.3334, 0.5363], ["Ga", 0.6658, 0.6668, 0.5361], ["Ga", 0.8347, 0.0, 0.5351], ["Ga", 0.6665, 0.1671, 0.5352], ["Ga", 0.8334, 0.4991, 0.5344], ["Ga", 0.0023, 0.8335, 0.5359], ["Ga", 0.0012, 0.3342, 0.5347], ["N", 0.0, 0.5, 0.5218], ["N", 0.1667, 0.8333, 0.5218], ["N", 0.0, 0.0, 0.5218], ["N", 0.1667, 0.3333, 0.5218], ["N", 0.3333, 0.6667, 0.5218], ["N", 0.3333, 0.1667, 0.5218], ["N", 0.5, 0.5, 0.5218], ["N", 0.6667, 0.8333, 0.5218], ["N", 0.5, 0.0, 0.5218], ["N", 0.6667, 0.3333, 0.5218], ["N", 0.8333, 0.6667, 0.5218], ["N", 0.8333, 0.1667, 0.5218], ["Ga", 0.0, 0.5, 0.4807], ["Ga", 0.1667, 0.8333, 0.4807], ["Ga", 0.0, 0.0, 0.4807], ["Ga", 0.1667, 0.3333, 0.4807], ["Ga", 0.3333, 0.6667, 0.4807], ["Ga", 0.3333, 0.1667, 0.4807], ["Ga", 0.5, 0.5, 0.4807], ["Ga", 0.6667, 0.8333, 0.4807], ["Ga", 0.5, 0.0, 0.4807], ["Ga", 0.6667, 0.3333, 0.4807], ["Ga", 0.8333, 0.6667, 0.4807], ["Ga", 0.8333, 0.1667, 0.4807], ["N", 0.1667, 0.6667, 0.4672], ["N", 0.3333, 1.0, 0.4672], ["N", 0.1667, 0.1667, 0.4672], ["N", 0.3333, 0.5, 0.4672], ["N", 0.5, 0.8333, 0.4672], ["N", 0.5, 0.3333, 0.4672], ["N", 0.6667, 0.6667, 0.4672], ["N", 0.8333, 1.0, 0.4672], ["N", 0.6667, 0.1667, 0.4672], ["N", 0.8333, 0.5, 0.4672], ["N", 0.0, 0.8333, 0.4672], ["N", 1.0, 0.3333, 0.4672], ["Ga", 0.1667, 0.6667, 0.4261], ["Ga", 0.3333, 1.0, 0.4261], ["Ga", 0.1667, 0.1667, 0.4261], ["Ga", 0.3333, 0.5, 0.4261], ["Ga", 0.5, 0.8333, 0.4261], ["Ga", 0.5, 0.3333, 0.4261], ["Ga", 0.6667, 0.6667, 0.4261], ["Ga", 0.8333, 1.0, 0.4261], ["Ga", 0.6667, 0.1667, 0.4261], ["Ga", 0.8333, 0.5, 0.4261], ["Ga", 0.0, 0.8333, 0.4261], ["Ga", 1.0, 0.3333, 0.4261], ["N", 0.0, 0.5, 0.4126], ["N", 0.1667, 0.8333, 0.4126], ["N", 0.0, 0.0, 0.4126], ["N", 0.1667, 0.3333, 0.4126], ["N", 0.3333, 0.6667, 0.4126], ["N", 0.3333, 0.1667, 0.4126], ["N", 0.5, 0.5, 0.4126], ["N", 0.6667, 0.8333, 0.4126], ["N", 0.5, 0.0, 0.4126], ["N", 0.6667, 0.3333, 0.4126], ["N", 0.8333, 0.6667, 0.4126], ["N", 0.8333, 0.1667, 0.4126], ["Ga", 0.0, 0.5, 0.3715], ["Ga", 0.1667, 0.8333, 0.3715], ["Ga", 0.0, 0.0, 0.3715], ["Ga", 0.1667, 0.3333, 0.3715], ["Ga", 0.3333, 0.6667, 0.3715], ["Ga", 0.3333, 0.1667, 0.3715], ["Ga", 0.5, 0.5, 0.3715], ["Ga", 0.6667, 0.8333, 0.3715], ["Ga", 0.5, 0.0, 0.3715], ["Ga", 0.6667, 0.3333, 0.3715], ["Ga", 0.8333, 0.6667, 0.3715], ["Ga", 0.8333, 0.1667, 0.3715], ["N", 0.1667, 0.6667, 0.358], ["N", 0.3333, 1.0, 0.358], ["N", 0.1667, 0.1667, 0.358], ["N", 0.3333, 0.5, 0.358], ["N", 0.5, 0.8333, 0.358], ["N", 0.5, 0.3333, 0.358], ["N", 0.6667, 0.6667, 0.358], ["N", 0.8333, 1.0, 0.358], ["N", 0.6667, 0.1667, 0.358], ["N", 0.8333, 0.5, 0.358], ["N", 0.0, 0.8333, 0.358], ["N", 1.0, 0.3333, 0.358], ["H", 0.3333, 1.0, 0.3366], ["H", 0.1667, 0.1667, 0.3366], ["H", 0.3333, 0.5, 0.3366], ["H", 0.5, 0.8333, 0.3366], ["H", 0.6667, 0.6667, 0.3366], ["H", 0.6667, 0.1667, 0.3366], ["H", 0.8333, 0.5, 0.3366], ["H", 0.0, 0.8333, 0.3366], ["H", 1.0, 0.3333, 0.3366], ["Ga", 0.9932, 0.4987, 0.999], ["Ga", 0.1676, 0.8342, 0.004], ["Ga", 0.9956, 0.0001, 0.0047], ["Ga", 0.1651, 0.3408, 0.0036], ["Ga", 0.3327, 0.6659, 0.0002], ["Ga", 0.3252, 0.1644, 0.9993], ["Ga", 0.4951, 0.5025, 0.9973], ["Ga", 0.6637, 0.8365, 0.0012], ["Ga", 0.4994, 0.9978, 0.9991], ["Ga", 0.659, 0.3267, 0.9967], ["Ga", 0.8258, 0.6579, 0.998], ["Ga", 0.8367, 0.1718, 0.0028], ["N", 0.162, 0.6648, 0.013], ["N", 0.3326, 0.0016, 0.0136], ["N", 0.1627, 0.1699, 0.0146], ["N", 0.3351, 0.5037, 0.0147], ["N", 0.4979, 0.8333, 0.0146], ["N", 0.4941, 0.3325, 0.011], ["N", 0.665, 0.6678, 0.012], ["N", 0.8311, 0.0024, 0.0157], ["N", 0.6649, 0.1645, 0.0126], ["N", 0.8232, 0.4929, 0.0132], ["N", 0.9966, 0.8295, 0.0124], ["N", 0.9955, 0.3379, 0.0156], ["Ga", 0.166, 0.6649, 0.0546], ["Ga", 0.3346, 0.0012, 0.0548], ["Ga", 0.1675, 0.168, 0.0554], ["Ga", 0.3352, 0.5015, 0.0549], ["Ga", 0.4998, 0.8336, 0.0548], ["Ga", 0.5001, 0.3341, 0.0531], ["Ga", 0.6662, 0.6662, 0.0536], ["Ga", 0.8321, 0.0003, 0.056], ["Ga", 0.666, 0.1669, 0.0541], ["Ga", 0.8314, 0.4981, 0.0538], ["Ga", 0.9984, 0.8312, 0.0549], ["Ga", 0.9991, 0.3343, 0.0557], ["N", 0.0, 0.5, 0.0681], ["N", 0.1667, 0.8333, 0.0681], ["N", 0.0, 0.0, 0.0681], ["N", 0.1667, 0.3333, 0.0681], ["N", 0.3333, 0.6667, 0.0681], ["N", 0.3333, 0.1667, 0.0681], ["N", 0.5, 0.5, 0.0681], ["N", 0.6667, 0.8333, 0.0681], ["N", 0.5, 0.0, 0.0681], ["N", 0.6667, 0.3333, 0.0681], ["N", 0.8333, 0.6667, 0.0681], ["N", 0.8333, 0.1667, 0.0681], ["Ga", 0.0, 0.5, 0.1092], ["Ga", 0.1667, 0.8333, 0.1092], ["Ga", 0.0, 0.0, 0.1092], ["Ga", 0.1667, 0.3333, 0.1092], ["Ga", 0.3333, 0.6667, 0.1092], ["Ga", 0.3333, 0.1667, 0.1092], ["Ga", 0.5, 0.5, 0.1092], ["Ga", 0.6667, 0.8333, 0.1092], ["Ga", 0.5, 0.0, 0.1092], ["Ga", 0.6667, 0.3333, 0.1092], ["Ga", 0.8333, 0.6667, 0.1092], ["Ga", 0.8333, 0.1667, 0.1092], ["N", 0.1667, 0.6667, 0.1227], ["N", 0.3333, 1.0, 0.1227], ["N", 0.1667, 0.1667, 0.1227], ["N", 0.3333, 0.5, 0.1227], ["N", 0.5, 0.8333, 0.1227], ["N", 0.5, 0.3333, 0.1227], ["N", 0.6667, 0.6667, 0.1227], ["N", 0.8333, 1.0, 0.1227], ["N", 0.6667, 0.1667, 0.1227], ["N", 0.8333, 0.5, 0.1227], ["N", 0.0, 0.8333, 0.1227], ["N", 1.0, 0.3333, 0.1227], ["Ga", 0.1667, 0.6667, 0.1638], ["Ga", 0.3333, 1.0, 0.1638], ["Ga", 0.1667, 0.1667, 0.1638], ["Ga", 0.3333, 0.5, 0.1638], ["Ga", 0.5, 0.8333, 0.1638], ["Ga", 0.5, 0.3333, 0.1638], ["Ga", 0.6667, 0.6667, 0.1638], ["Ga", 0.8333, 1.0, 0.1638], ["Ga", 0.6667, 0.1667, 0.1638], ["Ga", 0.8333, 0.5, 0.1638], ["Ga", 0.0, 0.8333, 0.1638], ["Ga", 1.0, 0.3333, 0.1638], ["N", 0.0, 0.5, 0.1773], ["N", 0.1667, 0.8333, 0.1773], ["N", 0.0, 0.0, 0.1773], ["N", 0.1667, 0.3333, 0.1773], ["N", 0.3333, 0.6667, 0.1773], ["N", 0.3333, 0.1667, 0.1773], ["N", 0.5, 0.5, 0.1773], ["N", 0.6667, 0.8333, 0.1773], ["N", 0.5, 0.0, 0.1773], ["N", 0.6667, 0.3333, 0.1773], ["N", 0.8333, 0.6667, 0.1773], ["N", 0.8333, 0.1667, 0.1773], ["Ga", 0.0, 0.5, 0.2184], ["Ga", 0.1667, 0.8333, 0.2184], ["Ga", 0.0, 0.0, 0.2184], ["Ga", 0.1667, 0.3333, 0.2184], ["Ga", 0.3333, 0.6667, 0.2184], ["Ga", 0.3333, 0.1667, 0.2184], ["Ga", 0.5, 0.5, 0.2184], ["Ga", 0.6667, 0.8333, 0.2184], ["Ga", 0.5, 0.0, 0.2184], ["Ga", 0.6667, 0.3333, 0.2184], ["Ga", 0.8333, 0.6667, 0.2184], ["Ga", 0.8333, 0.1667, 0.2184], ["N", 0.1667, 0.6667, 0.2319], ["N", 0.3333, 1.0, 0.2319], ["N", 0.1667, 0.1667, 0.2319], ["N", 0.3333, 0.5, 0.2319], ["N", 0.5, 0.8333, 0.2319], ["N", 0.5, 0.3333, 0.2319], ["N", 0.6667, 0.6667, 0.2319], ["N", 0.8333, 1.0, 0.2319], ["N", 0.6667, 0.1667, 0.2319], ["N", 0.8333, 0.5, 0.2319], ["N", 0.0, 0.8333, 0.2319], ["N", 1.0, 0.3333, 0.2319], ["H", 0.3333, 1.0, 0.2533], ["H", 0.1667, 0.1667, 0.2533], ["H", 0.3333, 0.5, 0.2533], ["H", 0.5, 0.8333, 0.2533], ["H", 0.6667, 0.6667, 0.2533], ["H", 0.6667, 0.1667, 0.2533], ["H", 0.8333, 0.5, 0.2533], ["H", 0.0, 0.8333, 0.2533], ["H", 1.0, 0.3333, 0.2533], ["Si", 0.119, 0.0675, 0.9453], ["Si", 0.9442, 0.7166, 0.7976], ["O", 0.7974, 0.7773, 0.7431], ["O", 0.5595, 0.209, 0.6755], ["O", 0.6317, 0.9195, 0.8849], ["O", 0.8613, 0.5338, 0.6714], ["O", 0.2563, 0.0254, 0.8441], ["O", 0.5599, 0.022, 0.7735], ["O", 0.4087, 0.8227, 0.9144], ["O", 0.4223, 0.6912, 0.8678], ["Si", 0.1698, 0.01, 0.8731], ["Si", 0.3648, 0.8306, 0.9465], ["O", 0.8241, 0.1553, 0.8698], ["Si", 0.049, 0.2949, 0.9444], ["O", 0.3364, 0.5385, 0.7744], ["O", 0.7447, 0.0788, 0.6751], ["Si", 0.5004, 0.7751, 0.8964], ["O", 0.3438, 0.6954, 0.963], ["O", 0.6781, 0.8963, 0.629], ["O", 0.6993, 0.1524, 0.9188], ["O", 0.8789, 0.947, 0.6748], ["Ba", 0.6888, 0.7019, 0.6572], ["O", 0.1118, 0.1983, 0.9327], ["O", 0.4607, 0.4112, 0.9102], ["O", 0.5495, 0.7459, 0.7528], ["O", 0.2973, 0.6126, 0.6248], ["O", 0.0699, 0.7844, 0.8206], ["Si", 0.3946, 0.9546, 0.77], ["O", 0.7183, 0.5332, 0.8438], ["O", 0.0639, 0.9308, 0.9269], ["O", 0.1505, 0.3929, 0.9681], ["Si", 0.3613, 0.4254, 0.7921], ["O", 0.9823, 0.503, 0.6263], ["O", 0.3896, 0.7523, 0.6724], ["O", 0.7658, 0.9694, 0.7743], ["O", 0.4585, 0.5008, 0.6304], ["O", 0.4608, 0.3343, 0.8585], ["Si", 0.1129, 0.8196, 0.9186], ["O", 0.1405, 0.6957, 0.6791], ["O", 0.0259, 0.3619, 0.9161], ["O", 0.9626, 0.4944, 0.9614], ["Si", 0.7083, 0.048, 0.6411], ["O", 0.2696, 0.1514, 0.8918], ["O", 0.8366, 0.174, 0.6258], ["O", 0.3383, 0.7918, 0.7597], ["O", 0.8336, 0.6353, 0.6254], ["Si", 0.8339, 0.0115, 0.9509], ["O", 0.2389, 0.8123, 0.6276], ["O", 0.177, 0.3647, 0.8702], ["Si", 0.27, 0.6612, 0.8561], ["O", 0.6987, 0.3639, 0.6282], ["O", 0.1866, 0.3295, 0.6263], ["O", 0.8923, 0.1792, 0.9614], ["Si", 0.3766, 0.6206, 0.6911], ["O", 0.5171, 0.6146, 0.6939], ["O", 0.1642, 0.5878, 0.8829], ["O", 0.522, 0.3178, 0.7298], ["O", 0.0171, 0.98, 0.8676], ["Si", 0.5565, 0.4234, 0.8327], ["Si", 0.6499, 0.2658, 0.9274], ["Ba", 0.7312, 0.2984, 0.7201], ["O", 0.292, 0.5012, 0.9184], ["O", 0.8086, 0.2308, 0.7638], ["Ba", 0.4225, 0.3352, 0.6806], ["O", 0.5517, 0.6832, 0.914], ["O", 0.475, 0.517, 0.9599], ["O", 0.2511, 0.1059, 0.9641], ["Si", 0.7111, 0.8577, 0.7488], ["O", 0.4966, 0.5026, 0.8133], ["O", 0.7251, 0.9439, 0.7197], ["Si", 0.4285, 0.2793, 0.891], ["O", 0.2138, 0.8264, 0.9446], ["O", 0.7387, 0.1049, 0.8163], ["O", 0.3882, 0.1546, 0.6308], ["O", 0.8165, 0.6258, 0.9604], ["O", 0.6146, 0.2652, 0.9604], ["O", 0.0491, 0.9514, 0.7276], ["O", 0.2754, 0.4789, 0.6719], ["Si", 0.9912, 0.6829, 0.6831], ["Si", 0.7734, 0.4467, 0.8232], ["O", 0.4712, 0.9741, 0.9618], ["O", 0.0004, 0.8143, 0.6664], ["Si", 0.2995, 0.4808, 0.6377], ["Si", 0.9497, 0.7938, 0.7389], ["Si", 0.1067, 0.0999, 0.7127], ["O", 0.2514, 0.2087, 0.7272], ["O", 0.8839, 0.5461, 0.8001], ["Si", 0.2323, 0.8897, 0.8271], ["O", 0.0139, 0.7629, 0.7662], ["O", 0.5557, 0.0423, 0.6324], ["Si", 0.7465, 0.0703, 0.8978], ["O", 0.2118, 0.5446, 0.8314], ["O", 0.5263, 0.2236, 0.9044], ["Si", 0.4457, 0.5277, 0.9275], ["O", 0.3488, 0.9609, 0.67], ["O", 0.6119, 0.3394, 0.8123], ["O", 0.9968, 0.2737, 0.8284], ["O", 0.3114, 0.6104, 0.7223], ["Si", 0.7255, 0.0929, 0.7813], ["O", 0.029, 0.9992, 0.6279], ["O", 0.292, 0.805, 0.8445], ["O", 0.9843, 0.1442, 0.7105], ["Si", 0.3846, 0.223, 0.7472], ["Si", 0.1562, 0.3788, 0.8365], ["Si", 0.1649, 0.453, 0.8966], ["Si", 0.8342, 0.034, 0.6957], ["Si", 0.3816, 0.6719, 0.7529], ["O", 0.9842, 0.6638, 0.9179], ["Si", 0.8437, 0.5003, 0.6369], ["O", 0.3718, 0.3064, 0.7742], ["O", 0.1471, 0.0881, 0.6797], ["O", 0.3643, 0.0653, 0.752], ["Si", 0.2781, 0.7984, 0.6599], ["Si", 0.4637, 0.0986, 0.6527], ["O", 0.9669, 0.998, 0.965], ["Ba", 0.7935, 0.8505, 0.8448], ["O", 0.8392, 0.0233, 0.9174], ["O", 0.1808, 0.8789, 0.8884], ["O", 0.9418, 0.6834, 0.7151], ["O", 0.3209, 0.9458, 0.7991], ["Si", 0.8825, 0.5508, 0.9411], ["O", 0.7726, 0.4242, 0.9212], ["O", 0.8246, 0.3584, 0.8414], ["O", 0.8314, 0.7602, 0.8024], ["Si", 0.8411, 0.2222, 0.8387], ["O", 0.6924, 0.8977, 0.9644], ["O", 0.2365, 0.3357, 0.8142], ["Si", 0.0243, 0.968, 0.6601]]}, "structure_after_r2scan": {"lattice_angstrom": [[9.567, 5.524, 0.0], [-9.567, 5.524, 0.0], [0.0, 0.0, 47.563]], "sites_fractional": [["Ga", 0.004, 0.5002, 0.5884], ["Ga", 0.1752, 0.8272, 0.5928], ["Ga", 0.0088, 0.999, 0.5899], ["Ga", 0.1686, 0.3296, 0.5884], ["Ga", 0.3314, 0.6626, 0.5881], ["Ga", 0.3407, 0.165, 0.593], ["Ga", 0.4956, 0.4984, 0.5914], ["Ga", 0.6706, 0.8436, 0.5903], ["Ga", 0.504, 0.0032, 0.5897], ["Ga", 0.6719, 0.3361, 0.5896], ["Ga", 0.8366, 0.6642, 0.5877], ["Ga", 0.8406, 0.1711, 0.5883], ["N", 0.1683, 0.6656, 0.5751], ["N", 0.3362, 0.9985, 0.5776], ["N", 0.175, 0.1646, 0.577], ["N", 0.3356, 0.4979, 0.5747], ["N", 0.5008, 0.8353, 0.5771], ["N", 0.5024, 0.3351, 0.5779], ["N", 0.6663, 0.6705, 0.5788], ["N", 0.8417, 0.0014, 0.5765], ["N", 0.6688, 0.1672, 0.5761], ["N", 0.8356, 0.4987, 0.5741], ["N", 0.0081, 0.8313, 0.5774], ["N", 0.0049, 0.3342, 0.5755], ["Ga", 0.1663, 0.667, 0.535], ["Ga", 0.3331, 0.9997, 0.5362], ["Ga", 0.1685, 0.1665, 0.5358], ["Ga", 0.3338, 0.4995, 0.5348], ["Ga", 0.4998, 0.8338, 0.5355], ["Ga", 0.4997, 0.3335, 0.5363], ["Ga", 0.6656, 0.6668, 0.5362], ["Ga", 0.8348, 0.0001, 0.5354], ["Ga", 0.6666, 0.1671, 0.5352], ["Ga", 0.8335, 0.4993, 0.5344], ["Ga", 0.0022, 0.8333, 0.536], ["Ga", 0.0009, 0.3341, 0.5349], ["N", 0.0, 0.5, 0.5218], ["N", 0.1667, 0.8333, 0.5218], ["N", 0.0, 0.0, 0.5218], ["N", 0.1667, 0.3333, 0.5218], ["N", 0.3333, 0.6667, 0.5218], ["N", 0.3333, 0.1667, 0.5218], ["N", 0.5, 0.5, 0.5218], ["N", 0.6667, 0.8333, 0.5218], ["N", 0.5, 0.0, 0.5218], ["N", 0.6667, 0.3333, 0.5218], ["N", 0.8333, 0.6667, 0.5218], ["N", 0.8333, 0.1667, 0.5218], ["Ga", 0.0, 0.5, 0.4807], ["Ga", 0.1667, 0.8333, 0.4807], ["Ga", 0.0, 0.0, 0.4807], ["Ga", 0.1667, 0.3333, 0.4807], ["Ga", 0.3333, 0.6667, 0.4807], ["Ga", 0.3333, 0.1667, 0.4807], ["Ga", 0.5, 0.5, 0.4807], ["Ga", 0.6667, 0.8333, 0.4807], ["Ga", 0.5, 0.0, 0.4807], ["Ga", 0.6667, 0.3333, 0.4807], ["Ga", 0.8333, 0.6667, 0.4807], ["Ga", 0.8333, 0.1667, 0.4807], ["N", 0.1667, 0.6667, 0.4672], ["N", 0.3333, 1.0, 0.4672], ["N", 0.1667, 0.1667, 0.4672], ["N", 0.3333, 0.5, 0.4672], ["N", 0.5, 0.8333, 0.4672], ["N", 0.5, 0.3333, 0.4672], ["N", 0.6667, 0.6667, 0.4672], ["N", 0.8333, 1.0, 0.4672], ["N", 0.6667, 0.1667, 0.4672], ["N", 0.8333, 0.5, 0.4672], ["N", 0.0, 0.8333, 0.4672], ["N", 1.0, 0.3333, 0.4672], ["Ga", 0.1667, 0.6667, 0.4261], ["Ga", 0.3333, 1.0, 0.4261], ["Ga", 0.1667, 0.1667, 0.4261], ["Ga", 0.3333, 0.5, 0.4261], ["Ga", 0.5, 0.8333, 0.4261], ["Ga", 0.5, 0.3333, 0.4261], ["Ga", 0.6667, 0.6667, 0.4261], ["Ga", 0.8333, 1.0, 0.4261], ["Ga", 0.6667, 0.1667, 0.4261], ["Ga", 0.8333, 0.5, 0.4261], ["Ga", 0.0, 0.8333, 0.4261], ["Ga", 1.0, 0.3333, 0.4261], ["N", 0.0, 0.5, 0.4126], ["N", 0.1667, 0.8333, 0.4126], ["N", 0.0, 0.0, 0.4126], ["N", 0.1667, 0.3333, 0.4126], ["N", 0.3333, 0.6667, 0.4126], ["N", 0.3333, 0.1667, 0.4126], ["N", 0.5, 0.5, 0.4126], ["N", 0.6667, 0.8333, 0.4126], ["N", 0.5, 0.0, 0.4126], ["N", 0.6667, 0.3333, 0.4126], ["N", 0.8333, 0.6667, 0.4126], ["N", 0.8333, 0.1667, 0.4126], ["Ga", 0.0, 0.5, 0.3715], ["Ga", 0.1667, 0.8333, 0.3715], ["Ga", 0.0, 0.0, 0.3715], ["Ga", 0.1667, 0.3333, 0.3715], ["Ga", 0.3333, 0.6667, 0.3715], ["Ga", 0.3333, 0.1667, 0.3715], ["Ga", 0.5, 0.5, 0.3715], ["Ga", 0.6667, 0.8333, 0.3715], ["Ga", 0.5, 0.0, 0.3715], ["Ga", 0.6667, 0.3333, 0.3715], ["Ga", 0.8333, 0.6667, 0.3715], ["Ga", 0.8333, 0.1667, 0.3715], ["N", 0.1667, 0.6667, 0.358], ["N", 0.3333, 1.0, 0.358], ["N", 0.1667, 0.1667, 0.358], ["N", 0.3333, 0.5, 0.358], ["N", 0.5, 0.8333, 0.358], ["N", 0.5, 0.3333, 0.358], ["N", 0.6667, 0.6667, 0.358], ["N", 0.8333, 1.0, 0.358], ["N", 0.6667, 0.1667, 0.358], ["N", 0.8333, 0.5, 0.358], ["N", 0.0, 0.8333, 0.358], ["N", 1.0, 0.3333, 0.358], ["H", 0.3333, 1.0, 0.3366], ["H", 0.1667, 0.1667, 0.3366], ["H", 0.3333, 0.5, 0.3366], ["H", 0.5, 0.8333, 0.3366], ["H", 0.6667, 0.6667, 0.3366], ["H", 0.6667, 0.1667, 0.3366], ["H", 0.8333, 0.5, 0.3366], ["H", 0.0, 0.8333, 0.3366], ["H", 1.0, 0.3333, 0.3366], ["Ga", 0.9939, 0.4987, 0.9993], ["Ga", 0.1693, 0.8337, 0.0], ["Ga", 0.9957, 0.9995, 0.0045], ["Ga", 0.1652, 0.34, 0.0033], ["Ga", 0.3329, 0.6649, 0.0011], ["Ga", 0.3258, 0.1648, 0.9991], ["Ga", 0.4951, 0.501, 0.9973], ["Ga", 0.6642, 0.8366, 0.0008], ["Ga", 0.5003, 0.9985, 0.9995], ["Ga", 0.6601, 0.3269, 0.9963], ["Ga", 0.8273, 0.6586, 0.9979], ["Ga", 0.8369, 0.1716, 0.0025], ["N", 0.1626, 0.6659, 0.0128], ["N", 0.332, 0.0007, 0.0129], ["N", 0.1628, 0.1693, 0.0145], ["N", 0.3353, 0.5023, 0.0148], ["N", 0.499, 0.8336, 0.0147], ["N", 0.4955, 0.3322, 0.011], ["N", 0.6653, 0.6675, 0.0117], ["N", 0.8313, 0.0024, 0.0155], ["N", 0.6659, 0.1654, 0.0126], ["N", 0.8237, 0.4931, 0.0132], ["N", 0.9991, 0.83, 0.0118], ["N", 0.9958, 0.3373, 0.0155], ["Ga", 0.1658, 0.666, 0.0543], ["Ga", 0.3334, 0.0002, 0.0542], ["Ga", 0.1674, 0.1679, 0.0552], ["Ga", 0.335, 0.5011, 0.055], ["Ga", 0.5001, 0.8337, 0.0548], ["Ga", 0.5001, 0.3339, 0.0531], ["Ga", 0.6662, 0.6662, 0.0535], ["Ga", 0.8321, 0.0003, 0.0558], ["Ga", 0.6661, 0.1671, 0.0541], ["Ga", 0.8313, 0.4982, 0.0538], ["Ga", 0.9996, 0.8311, 0.0543], ["Ga", 0.9992, 0.3343, 0.0556], ["N", 0.0, 0.5, 0.0681], ["N", 0.1667, 0.8333, 0.0681], ["N", 0.0, 0.0, 0.0681], ["N", 0.1667, 0.3333, 0.0681], ["N", 0.3333, 0.6667, 0.0681], ["N", 0.3333, 0.1667, 0.0681], ["N", 0.5, 0.5, 0.0681], ["N", 0.6667, 0.8333, 0.0681], ["N", 0.5, 0.0, 0.0681], ["N", 0.6667, 0.3333, 0.0681], ["N", 0.8333, 0.6667, 0.0681], ["N", 0.8333, 0.1667, 0.0681], ["Ga", 0.0, 0.5, 0.1092], ["Ga", 0.1667, 0.8333, 0.1092], ["Ga", 0.0, 0.0, 0.1092], ["Ga", 0.1667, 0.3333, 0.1092], ["Ga", 0.3333, 0.6667, 0.1092], ["Ga", 0.3333, 0.1667, 0.1092], ["Ga", 0.5, 0.5, 0.1092], ["Ga", 0.6667, 0.8333, 0.1092], ["Ga", 0.5, 0.0, 0.1092], ["Ga", 0.6667, 0.3333, 0.1092], ["Ga", 0.8333, 0.6667, 0.1092], ["Ga", 0.8333, 0.1667, 0.1092], ["N", 0.1667, 0.6667, 0.1227], ["N", 0.3333, 1.0, 0.1227], ["N", 0.1667, 0.1667, 0.1227], ["N", 0.3333, 0.5, 0.1227], ["N", 0.5, 0.8333, 0.1227], ["N", 0.5, 0.3333, 0.1227], ["N", 0.6667, 0.6667, 0.1227], ["N", 0.8333, 1.0, 0.1227], ["N", 0.6667, 0.1667, 0.1227], ["N", 0.8333, 0.5, 0.1227], ["N", 0.0, 0.8333, 0.1227], ["N", 1.0, 0.3333, 0.1227], ["Ga", 0.1667, 0.6667, 0.1638], ["Ga", 0.3333, 1.0, 0.1638], ["Ga", 0.1667, 0.1667, 0.1638], ["Ga", 0.3333, 0.5, 0.1638], ["Ga", 0.5, 0.8333, 0.1638], ["Ga", 0.5, 0.3333, 0.1638], ["Ga", 0.6667, 0.6667, 0.1638], ["Ga", 0.8333, 1.0, 0.1638], ["Ga", 0.6667, 0.1667, 0.1638], ["Ga", 0.8333, 0.5, 0.1638], ["Ga", 0.0, 0.8333, 0.1638], ["Ga", 1.0, 0.3333, 0.1638], ["N", 0.0, 0.5, 0.1773], ["N", 0.1667, 0.8333, 0.1773], ["N", 0.0, 0.0, 0.1773], ["N", 0.1667, 0.3333, 0.1773], ["N", 0.3333, 0.6667, 0.1773], ["N", 0.3333, 0.1667, 0.1773], ["N", 0.5, 0.5, 0.1773], ["N", 0.6667, 0.8333, 0.1773], ["N", 0.5, 0.0, 0.1773], ["N", 0.6667, 0.3333, 0.1773], ["N", 0.8333, 0.6667, 0.1773], ["N", 0.8333, 0.1667, 0.1773], ["Ga", 0.0, 0.5, 0.2184], ["Ga", 0.1667, 0.8333, 0.2184], ["Ga", 0.0, 0.0, 0.2184], ["Ga", 0.1667, 0.3333, 0.2184], ["Ga", 0.3333, 0.6667, 0.2184], ["Ga", 0.3333, 0.1667, 0.2184], ["Ga", 0.5, 0.5, 0.2184], ["Ga", 0.6667, 0.8333, 0.2184], ["Ga", 0.5, 0.0, 0.2184], ["Ga", 0.6667, 0.3333, 0.2184], ["Ga", 0.8333, 0.6667, 0.2184], ["Ga", 0.8333, 0.1667, 0.2184], ["N", 0.1667, 0.6667, 0.2319], ["N", 0.3333, 1.0, 0.2319], ["N", 0.1667, 0.1667, 0.2319], ["N", 0.3333, 0.5, 0.2319], ["N", 0.5, 0.8333, 0.2319], ["N", 0.5, 0.3333, 0.2319], ["N", 0.6667, 0.6667, 0.2319], ["N", 0.8333, 1.0, 0.2319], ["N", 0.6667, 0.1667, 0.2319], ["N", 0.8333, 0.5, 0.2319], ["N", 0.0, 0.8333, 0.2319], ["N", 1.0, 0.3333, 0.2319], ["H", 0.3333, 1.0, 0.2533], ["H", 0.1667, 0.1667, 0.2533], ["H", 0.3333, 0.5, 0.2533], ["H", 0.5, 0.8333, 0.2533], ["H", 0.6667, 0.6667, 0.2533], ["H", 0.6667, 0.1667, 0.2533], ["H", 0.8333, 0.5, 0.2533], ["H", 0.0, 0.8333, 0.2533], ["H", 1.0, 0.3333, 0.2533], ["Si", 0.1201, 0.073, 0.945], ["Si", 0.9682, 0.7296, 0.8], ["O", 0.7835, 0.7581, 0.7468], ["O", 0.5568, 0.2163, 0.6747], ["O", 0.6211, 0.9174, 0.8863], ["O", 0.859, 0.5298, 0.6713], ["O", 0.2778, 0.0285, 0.847], ["O", 0.5726, 0.0387, 0.7651], ["O", 0.3945, 0.814, 0.9155], ["O", 0.4218, 0.6803, 0.87], ["Si", 0.1871, 0.0081, 0.8755], ["Si", 0.3665, 0.828, 0.9483], ["O", 0.8153, 0.1396, 0.8669], ["Si", 0.0453, 0.295, 0.9441], ["O", 0.3298, 0.5379, 0.7748], ["O", 0.7337, 0.0731, 0.6757], ["Si", 0.4937, 0.7724, 0.8981], ["O", 0.3467, 0.6915, 0.9638], ["O", 0.6705, 0.8913, 0.6292], ["O", 0.7059, 0.1606, 0.917], ["O", 0.877, 0.9548, 0.6709], ["Ba", 0.6829, 0.6979, 0.6584], ["O", 0.1053, 0.1973, 0.9314], ["O", 0.469, 0.4226, 0.9079], ["O", 0.544, 0.7455, 0.7537], ["O", 0.3057, 0.6202, 0.625], ["O", 0.1173, 0.8035, 0.8159], ["Si", 0.4072, 0.9626, 0.7713], ["O", 0.7125, 0.5344, 0.8457], ["O", 0.0649, 0.9296, 0.9288], ["O", 0.1491, 0.389, 0.9678], ["Si", 0.3552, 0.4254, 0.7925], ["O", 0.9832, 0.5055, 0.6262], ["O", 0.3852, 0.7555, 0.6733], ["O", 0.7685, 0.9741, 0.7712], ["O", 0.4552, 0.4973, 0.6309], ["O", 0.4573, 0.3297, 0.8571], ["Si", 0.1232, 0.8252, 0.922], ["O", 0.1371, 0.7011, 0.6805], ["O", 0.0215, 0.3615, 0.9159], ["O", 0.9626, 0.4908, 0.9616], ["Si", 0.7018, 0.0433, 0.6415], ["O", 0.2746, 0.1566, 0.8931], ["O", 0.8328, 0.1673, 0.6263], ["O", 0.3388, 0.7958, 0.7627], ["O", 0.8279, 0.632, 0.6255], ["Si", 0.8335, 0.0127, 0.9502], ["O", 0.2309, 0.8111, 0.6286], ["O", 0.1674, 0.3574, 0.8698], ["Si", 0.2746, 0.6584, 0.857], ["O", 0.7012, 0.3605, 0.6276], ["O", 0.1817, 0.3347, 0.6266], ["O", 0.8883, 0.1795, 0.9607], ["Si", 0.3715, 0.6233, 0.6919], ["O", 0.5091, 0.6119, 0.6948], ["O", 0.1623, 0.5836, 0.8827], ["O", 0.5053, 0.2978, 0.73], ["O", 0.0298, 0.9598, 0.8701], ["Si", 0.5545, 0.4262, 0.8322], ["Si", 0.6567, 0.2732, 0.9264], ["Ba", 0.728, 0.3002, 0.7189], ["O", 0.2882, 0.4942, 0.9181], ["O", 0.8262, 0.2392, 0.7601], ["Ba", 0.4082, 0.3301, 0.6826], ["O", 0.5487, 0.6867, 0.9167], ["O", 0.4683, 0.5034, 0.9598], ["O", 0.2553, 0.1177, 0.9634], ["Si", 0.7059, 0.8498, 0.7483], ["O", 0.4916, 0.5045, 0.8135], ["O", 0.7218, 0.9178, 0.7168], ["Si", 0.4329, 0.2851, 0.8902], ["O", 0.2136, 0.8279, 0.9508], ["O", 0.7352, 0.1163, 0.8121], ["O", 0.3847, 0.1548, 0.6304], ["O", 0.8238, 0.63, 0.9602], ["O", 0.6211, 0.2695, 0.9595], ["O", 0.028, 0.9369, 0.7278], ["O", 0.2706, 0.4832, 0.6722], ["Si", 0.9838, 0.6792, 0.6839], ["Si", 0.7763, 0.4535, 0.8256], ["O", 0.4794, 0.9732, 0.9619], ["O", 0.986, 0.8083, 0.6676], ["Si", 0.2987, 0.4842, 0.6382], ["Si", 0.9365, 0.7804, 0.7402], ["Si", 0.0942, 0.0882, 0.7138], ["O", 0.2351, 0.1948, 0.7296], ["O", 0.9027, 0.5603, 0.8064], ["Si", 0.2693, 0.904, 0.8282], ["O", 0.0066, 0.7506, 0.7664], ["O", 0.5517, 0.0419, 0.6326], ["Si", 0.744, 0.0697, 0.8966], ["O", 0.2168, 0.5464, 0.8316], ["O", 0.5332, 0.2327, 0.9036], ["Si", 0.4432, 0.5253, 0.9277], ["O", 0.3473, 0.9658, 0.6704], ["O", 0.621, 0.3557, 0.811], ["O", 0.991, 0.284, 0.8272], ["O", 0.3075, 0.6176, 0.7231], ["Si", 0.7341, 0.1019, 0.7772], ["O", 0.0432, 0.9977, 0.6276], ["O", 0.3087, 0.8087, 0.8476], ["O", 0.9753, 0.1361, 0.7103], ["Si", 0.3713, 0.2127, 0.749], ["Si", 0.1505, 0.3782, 0.8362], ["Si", 0.1609, 0.448, 0.8963], ["Si", 0.8281, 0.0273, 0.6946], ["Si", 0.3766, 0.674, 0.7541], ["O", 0.9987, 0.6683, 0.9191], ["Si", 0.8427, 0.4991, 0.6368], ["O", 0.3692, 0.3087, 0.7746], ["O", 0.1417, 0.0792, 0.6812], ["O", 0.3441, 0.0551, 0.7565], ["Si", 0.2743, 0.8023, 0.6608], ["Si", 0.4617, 0.102, 0.6525], ["O", 0.9687, 0.0045, 0.9649], ["Ba", 0.7943, 0.8215, 0.8536], ["O", 0.8365, 0.0226, 0.9165], ["O", 0.2104, 0.8914, 0.8939], ["O", 0.9277, 0.6722, 0.7157], ["O", 0.387, 0.972, 0.8044], ["Si", 0.8888, 0.5534, 0.9413], ["O", 0.7795, 0.4322, 0.9204], ["O", 0.8092, 0.35, 0.8435], ["O", 0.8677, 0.7841, 0.8087], ["Si", 0.8321, 0.219, 0.837], ["O", 0.6946, 0.896, 0.9639], ["O", 0.2301, 0.3324, 0.8142], ["Si", 0.0231, 0.9657, 0.6598]]}, "definitions": "The barrier for holes is the channel's valence edge less the insulator's, and that for electrons is the insulator's conduction edge less the channel's. By our own rule, the glass's valence edge passes over one filled level for every 20 anions, which in oxides usually puts it 0.2 to 0.7 eV under the highest, and with nitrogen can put it further. Its conduction edge passes over up to as many empty levels that are spread over fewer than ten atoms.", "run_times": ["r²SCAN and HSE06 on the channel's crystal (4 atoms): 11 s on 16 vCPUs (Intel Xeon).", "melt, quench and vibrations of the glass with PET-MAD, 6 runs (113 atoms): 2,093 to 2,197 s each on 4 vCPUs (AMD EPYC).", "r²SCAN relaxation of the glass in the DFT code, 6 runs (113 atoms): 228 to 357 s each on 16 vCPUs (AMD EPYC, Intel Xeon).", "levels of the glass in the DFT code, once with HSE06 and twice with dielectric-dependent PBE0, 6 runs (113 atoms): 229 to 503 s each on 16 vCPUs (AMD EPYC, Intel Xeon).", "melt and quench of the insulator on the channel with PET-MAD, 10 runs (296 atoms): 803 to 2,143 s each on 16 vCPUs (AMD EPYC, Intel Xeon).", "r²SCAN relaxation of the stack in the DFT code, 10 runs (386 atoms): 440 to 1,525 s each on 16 vCPUs (AMD EPYC, Intel Xeon)."]}